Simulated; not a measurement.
{"formula": "PuZrB4", "space_group": "P6/mmm", "property": "Bader charges", "method": {"name": "r²SCAN, with Bader's analysis of the density", "program": "our DFT code", "known_error": "In our tests on over 100 crystals, our DFT code's and VASP's mean charges of an element differed by 0.01 e in the median, and by about 0.3 e at most, in perchlorates, where our DFT code's match a calculation with all the electrons."}, "notes": ["A Bader charge is not an oxidation state: in a salt it's usually smaller, and in an alloy it also counts how the atoms share the space.", "Our own script averages the atoms' charges, and gives any maximum of the density on a bond between two like atoms of a non-metal or metalloid to those atoms.", "Electrons between the atoms, as in an electride, count as an atom's unless the density has a maximum there.", "The values leave out spin–orbit coupling.", "The remaining notes are on the crystal's structure and ground state.", "A partly filled 5f shell has several states in r²SCAN, and a calculation can end in one that is up to 0.1 eV per atom above the lowest, with another gap and another ranking of the magnetic orders. In our tests, r²SCAN's volumes for metals with moments on plutonium ran from 6% too small to 10% too large.", "The ground state's moments on plutonium are the spins alone, without the orbital moments that spin–orbit coupling brings. The real moments on plutonium, and their order, may be quite different, and in many such metals they vanish.", "DFT can miss strong correlation in the 5f bands of plutonium, so the real states at the Fermi level may be quite different.", "r²SCAN can give a metal moments that are too large, or that the real one lacks, and can choose the wrong order."], "structure": {"cell": {"a": 3.174, "c": 7.627}, "sites": [["Pu", "1a", 0, 0, 0], ["Zr", "1b", 0, 0, 0.5], ["B", "4h", "1/3", "2/3", 0.2691]], "relaxed_in": "r²SCAN", "starting_structure": "a guess, made by putting other elements into another crystal's structure, and relaxing or resizing it with learned potentials"}, "values": {"mean_charges_e": {"Pu": 1.17, "Zr": 1.7, "B": -0.72}, "mean_basin_volumes_Å3": {"Pu": 17.4, "Zr": 11.7, "B": 9.4}}, "ground_state": {"method": "r²SCAN", "program": "our DFT code", "energy_above_hull_meV_per_atom": 0, "magnetic_order": "antiferromagnetic"}, "run_times": {"this_property": ["Our DFT code, r²SCAN single point with Bader charges (12 atoms, 768 k-points, spin-polarised): 2.2 min on 16 vCPUs (Intel Xeon)."]}}